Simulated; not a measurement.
{"formula": "BaNiO3", "space_group": "P6_3/mmc", "property": "electronic permittivity and Born charges", "method": {"name": "HSE06 perturbation theory, with the ions held, on the structure from r²SCAN+U (U = 2.4 eV on Ni)", "program": "dft", "known_error": "In our tests of HSE06 on 19 crystals without moments, the electronic permittivity was typically 2% from the measured one, and at worst 35% too low."}, "notes": ["The indices and the reflectance, at normal incidence, hold well below the gap and above the vibrations, and the polarisability is by Clausius and Mossotti's relation. A single permittivity is a mean over directions, and the single index and the reflectance follow from the mean electronic permittivity. The principal indices are listed lowest first, and the birefringence is their spread.", "Tensors have x along a and y in the plane of a and b, and a Born tensor is that of the atom at its site's listed position, with a row for each direction of the field.", "The structure's stability wasn't tested in HSE06.", "The remaining notes are on the crystal's structure and ground state.", "In a compound of low-spin Fe, Co or Ni without moments, the gap in r²SCAN+U can be too wide as well as too narrow."], "values": {"electronic_permittivity": 5.26, "refractive_index": 2.29, "principal_refractive_indices": [2.026, 2.026, 2.751], "birefringence": 0.725, "reflectance_below_the_gap": 0.154, "electronic_polarisability_Å3_per_formula_unit": 9.25, "electronic_permittivity_tensor": [[4.11, 0, 0], [0, 4.11, 0], [0, 0, 7.57]], "born_charges_e": [{"site": "Ba", "mean": 3.06, "tensor": [[3.26, 0, 0], [0, 3.26, 0], [0, 0, 2.67]]}, {"site": "Ni", "mean": 2.73, "tensor": [[1.31, 0, 0], [0, 1.31, 0], [0, 0, 5.57]]}, {"site": "O", "mean": -1.93, "tensor": [[-1.05, 0, 0], [0, -1.99, 0], [0, 0, -2.75]]}]}, "structure": {"cell": {"a": 5.65, "c": 4.779}, "sites": [["Ba", "2c", "1/3", "2/3", 0.25], ["Ni", "2a", 0, 0, 0], ["O", "6h", 0.8531, 0.7062, 0.25]], "relaxed_in": "r²SCAN+U (U = 2.4 eV on Ni)", "starting_structure": "a calculated one from the Materials Project"}, "ground_state": {"method": "r²SCAN+U", "program": "dft", "energy_above_hull_meV_per_atom": 0, "magnetic_order": "none"}, "notes_on_the_results": {"notes": ["The remaining notes are on the crystal's structure and ground state.", "The crystal's relaxation began in space group P6_3mc with 10 atoms in the primitive cell, and ended within 0.03 Å of the higher symmetry of space group P6_3/mmc."]}, "run_times": {"this_property": ["HSE06 single point (10 atoms, 4×4×4 k-mesh): 29 s on 16 vCPUs (AMD EPYC).", "HSE06 DFPT permittivity and Born charges with their ground state (10 atoms, 4×4×4 k-mesh): 2.4 min on 16 vCPUs (Intel Xeon).", "Together these used 46 vCPU-minutes."]}}